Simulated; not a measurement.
{"formula": "C12H7LaN2O7", "space_group": "Cc", "property": "spin–orbit splittings at the band edges", "method": {"name": "r²SCAN with spin–orbit coupling", "program": "dft", "known_error": "In our tests on 11 semiconductors with no atom heavier than tellurium, r²SCAN's split-off energies were typically 5% under the measured ones (in Carrier and Wei, arXiv:cond-mat/0403409), while its gaps are usually too narrow, and its spin splittings have had only one test against measurement (Sakano et al., arXiv:1205.3005)."}, "notes": ["The bands, and so the gap, were made self-consistent with spin–orbit coupling, with no atom moved.", "Coordinates of k are in the reciprocal axes of the conventional cell.", "The remaining notes are on the crystal's structure and ground state.", "The gap in r²SCAN+rVV10 is typically 20 to 30% too narrow, by our tests."], "values": {"r²SCAN_gap_without_the_coupling_eV": 2.37, "r²SCAN_gap_with_the_coupling_eV": 2.37, "valence_top_at": "near k = (0, 0.42, 0)", "conduction_bottom_at": "zone-boundary point k = (0.5, 0.5, 0)", "valence_spin_splitting_meV": 1, "conduction_spin_splitting_meV": 0, "conduction_spin_splitting_coefficient_α_eV_Å": "under 0.05"}, "structure": {"cell": {"a": 17.483, "b": 10.656, "c": 6.778, "beta": 111.1}, "sites": [["La", "4a", 0.001, 0.2473, -0.0069], ["C", "4a", 0.0079, 0.4439, 0.4071], ["C", "4a", 0.0768, -0.0022, 0.7964], ["C", "4a", 0.0894, 0.4563, 0.5814], ["C", "4a", 0.1354, 0.3509, 0.673], ["C", "4a", 0.154, 0.0767, 0.3481], ["C", "4a", 0.1922, 0.406, 0.2788], ["C", "4a", 0.2118, 0.2722, 0.3345], ["C", "4a", 0.2129, 0.3686, 0.8198], ["C", "4a", 0.2306, 0.0228, 0.4529], ["C", "4a", 0.2438, 0.4899, 0.8735], ["C", "4a", 0.2926, 0.2218, 0.4291], ["C", "4a", 0.2997, 0.0949, 0.491], ["O", "4a", 0.0091, 0.0554, 0.1979], ["O", "4a", 0.0837, 0.1106, 0.8564], ["O", "4a", 0.3187, 0.5001, 0.5184], ["O", "4a", 0.3581, 0.2893, 0.4556], ["O", "4a", 0.4157, 0.2807, 0.0914], ["O", "4a", 0.4654, 0.0415, 0.3455], ["O", "4a", 0.4873, 0.1634, 0.8257], ["N", "4a", 0.1165, 0.427, 0.137], ["N", "4a", 0.1461, 0.1973, 0.2909], ["H", "4a", 0.1104, 0.2582, 0.6265], ["H", "4a", 0.2346, 0.0746, 1.0011], ["H", "4a", 0.252, 0.2904, 0.8969], ["H", "4a", 0.342, 0.4121, 0.5045], ["H", "4a", 0.3602, 0.0557, 0.5699], ["H", "4a", 0.3916, 0.3641, 0.0563], ["H", "4a", 0.4382, 0.2579, -0.0162]], "relaxed_in": "r²SCAN+rVV10", "starting_structure": "a measured one from the Crystallography Open Database"}, "ground_state": {"method": "r²SCAN+rVV10", "program": "dft", "energy_above_hull_meV_per_atom": 187, "magnetic_order": "none"}, "notes_on_the_results": {"notes": ["Without the coupling, neither edge is a threefold level that lies clear of the other bands, so no split-off energy is given.", "Spins at the valence edge: the band's two branches lie within 1 meV of each other. The edge lies 0.199 Å⁻¹ from the zone-boundary point k = (0.5, 0.5, 0), where time reversal makes them meet, and 2.9 meV higher than the band there. That is more than the splitting, so the edge has been moved by something else, and no linear coefficient describes it.", "Spins at the conduction edge: the band's two branches lie within 1 meV of each other. Near the zone-boundary point k = (0.5, 0.5, 0) they have no splitting that is linear in k, or one with a coefficient under 0.05 eV Å. The fit gives about 0.007, which is too small to be resolved here."]}, "run_times": {"this_property": ["r²SCAN single point, 2 runs (58 atoms): 12 s (24 k-points) and 23 s (72 k-points) on 16 vCPUs (AMD EPYC).", "r²SCAN single point with band energies, 2 runs (58 atoms, 24 k-points): 19 s (bands at 8 k-points) and 24 s (bands at 35 k-points) on 16 vCPUs (AMD EPYC).", "r²SCAN+SOC single point with band energies (58 atoms, 24 k-points, with a search for the band edges over many further k-points): 2.6 min on 16 vCPUs (AMD EPYC).", "Together these used 63 vCPU-minutes."]}}